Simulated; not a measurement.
{"formula": "Mg4ZrN4", "space_group": "P-1", "property": "point defect", "of": {"defect": "Al on Mg's site", "site": ["Mg", "2i", 0.2572, 0.7359, 0.5003]}, "method": {"name": "HSE06 supercell at one k-point, with the atoms held where r²SCAN left them after a search in PBEsol, and corrected for its size", "program": "VASP 6.6.1, with our DFT code for the band gap and the permittivities, and pydefect 0.10.1 for the correction"}, "notes": ["Only the nearest neighbours are listed, so longer bonds may be left out.", "The remaining notes are on the crystal's structure and ground state.", "The gap in r²SCAN is typically 20 to 30% too narrow, by our tests."], "caution": "Some of these results are doubtful; see the notes after them.", "structure": {"cell": {"a": 5.596, "b": 5.639, "c": 8.385, "alpha": 70.53, "beta": 81.18, "gamma": 67.37}, "sites": [["Mg", "2i", 0.2175, 0.3341, 0.2824], ["Mg", "2i", 0.2402, 0.5535, 0.9287], ["Mg", "2i", 0.2445, 0.9963, 0.0808], ["Mg", "2i", 0.2572, 0.7359, 0.5003], ["Zr", "2i", 0.2306, 0.1092, 0.7172], ["N", "2i", 0.0056, 0.0846, 0.3043], ["N", "2i", 0.0219, 0.3168, 0.8826], ["N", "2i", 0.3465, 0.3388, 0.4947], ["N", "2i", 0.4952, 0.8009, 0.8993]], "relaxed_in": "r²SCAN", "starting_structure": "a calculated one from the Materials Project"}, "values": {"host_band_gap_eV": 2.41, "stable_charges": [1, 0], "transition_levels": [{"charges": "+1/0", "above_valence_band_eV": 2.38, "below_conduction_band_eV": 0.03, "kind": "shallow donor"}]}, "ground_state": {"method": "r²SCAN", "program": "our DFT code", "energy_above_hull_meV_per_atom": 115, "magnetic_order": "none"}, "notes_on_the_results": {"notes": ["Charges from +1 to −1 were calculated, in a supercell of 72 atoms whose images lie 10.4 Å apart. There, at one mean-value k-point, away from Γ, VASP relaxed 13 defect structures with PBEsol, and then, with r²SCAN, the best at each charge that the defect held. A relaxation stops, often at its first step in the second functional, once it is predicted to gain under 4 meV more in the first or 8 meV in the second, and that gain is counted. One that runs out of steps may have up to 50 meV left. The size correction (after Kumagai and Oba) uses a static permittivity of 12.3 to 16.7 by axis. Of three sites it is on the one that is lowest at a charge of +1, by 0.30 and 0.39 eV in PBEsol. Its other charges were started only there, and on another site its levels may differ. Of the four sites that Mg has, only three were calculated.", "VASP then ran HSE06 on three of the defect's structures and on the perfect cell, with the atoms held. Those are the states that were stable in r²SCAN or might become so, and the hybrid hasn't tested any other charge. The valence-band top is the perfect cell's highest level, moved by r²SCAN's step from its k-point to the true top, and the gap of 2.4 eV is HSE06's by our DFT code.", "As the Fermi level rises through the gap, the defect's charge goes from +1 to 0. (+1/0) is shallow: no deeper state of its electron was found, and a hydrogen-like model with a calculated band mass of 0.38 free-electron masses binds it by roughly 0.026 eV. No negative state was found to be stable in the gap.", "Counting from the valence-band top, the study from r²SCAN's energies, in the same gap, has (+1/0) shallow, about 0.026 eV from the conduction-band bottom by a hydrogen-like model.", "At a charge of +1, it has 4 N at 1.91 to 2.03 Å, where Mg had 4 N at 2.10 to 2.26 Å.", "At a charge of −1 the extra electrons spread widely from each of the search's usual starting structures that settled in PBEsol, whose conduction band lies too low. So four distorted starting structures were relaxed again at a k-point where that band lies 0.51 eV higher. The lowest structure that kept those electrons localised was relaxed in r²SCAN at the usual k-point, and kept them there too.", "These further numbers aren't settled. Another state at a charge of 0 isn't counted, since some of the charge is in a band. If it is counted, then by HSE06's own states, at +1 and 0, (+1/0) lies 0.29 eV inside the conduction band. The energy of so spread an electron depends on the cell. At its one k-point, the perfect crystal's lowest empty level lies 0.70 eV above the conduction-band bottom, and the electron gains up to 0.14 eV by exchange with itself.", "A shallow level's depth isn't the hybrid's own, since the model takes its mass and permittivity from the study in r²SCAN. HSE06 often makes so wide a gap too narrow, by a few tenths of an eV or, in the widest, by over 2 eV, so levels may lie further from one edge or both than is given, and one just inside the true gap may be missed."], "on_the_method": {"known_error": "Twenty donors' levels were 0.13 eV from measured ones on average, but the eight deeper than 0.1 eV were 0.3 off and the worst 1.2."}}, "run_times": {"this_property": ["Our DFT code, r²SCAN single point (18 atoms, 48 k-points): 8 s on 4 vCPUs (AMD EPYC 9R45).", "Our DFT code, HSE06 single point with band energies (18 atoms, 48 k-points, bands at 2 k-points): 1.9 min on 16 vCPUs (AMD EPYC).", "Our DFT code, r²SCAN single point with band energies (18 atoms, 90 k-points, bands at 4 k-points): 8 s on 16 vCPUs (AMD EPYC).", "Our DFT code, r²SCAN DFPT Γ-point phonons, permittivity and Born charges with their ground state (18 atoms, 75 k-points, further k-points of its own for the field's response): 71 s on 16 vCPUs (AMD EPYC).", "pydefect, finite-size charge corrections, 14 runs: 2 to 3 s each on 4 vCPUs, summing to 37 s.", "Its runs, timed or not, include those on the perfect crystal, and the semilocal search for the defect's structures."]}}